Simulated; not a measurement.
{"material": "amorphous LaYO₃ on 4H-SiC", "family": "amorphous insulators on GaN and silicon carbide", "design": {"channel": "4H-SiC", "host": "Y", "guest": "La", "share": 0.5, "nitrogen": 0}, "what": "one periodic stack of partly crystallised LaYO₃ and 4H-SiC(0001), with two interfaces", "formula": "La18Y18C120H24O66Si120", "method": "Quenched from the melt with the learned potential PET-MAD, and partly relaxed in r²SCAN with the channel's inner planes held. The barriers use this stack's line-up, HSE06 edges for the channel, and dielectric-dependent PBE0 edges for the vibrating glass. The channel is two mirrored halves, whose backs are capped with hydrogen and face each other across a gap.", "check_against_measurements": {"summary": "Barriers for holes were compared with 18 photoemission values from three groups, mostly of simple oxides on GaN. A change of insulator within one group's values was 0.63 eV off, against 1.03 eV for predicting no change, but among the metal oxides alone it was hardly better than predicting no change. Barriers for electrons failed the same check (1.6 eV off, no better than no change), and oxynitrides, the interface's own dipole and the other properties are unchecked.", "properties": {"barrier for holes": {"bar": "missed, with an error in a change of 0.63 eV, where 0.5 was allowed and predicting no change gives 1.03", "least_change_taken_as_resolved": "0.65 eV"}}, "failed": {"barrier for electrons": "an error in a change of 1.63 eV, against a bar of 0.50 and 1.60 for predicting no change"}}, "known_limit": "Against 12 measured cases on GaN and SiC, ten of this method's conduction edges were within about 0.8 eV, as often high as low. MgO's was about 3 eV too low, and that of an oxide of Al and Ti 1.5 eV too high. So a change in the barrier for electrons between insulators was no better than predicting none.", "caveats": ["By our own rule, a cell is partly crystallised if its cations' strongest Bragg peak is over half a perfect crystal's. Glassy ones have 0.15 to 0.4 of it, and some lie between.", "The hybrid's gaps of these glasses can miss those of real films by about 2 eV either way. Silica's is 9.9 eV against a measured 8.9 (Afanas'ev and Stesmans, 2000), and MgO's barriers on GaN are 2.3 eV for holes and 0.1 for electrons, against a measured 1.2 and 2.8 (Supardan and colleagues, 2019)."], "caution": "Some of these results are doubtful; see the notes after them.", "quench_ps": 13.8, "partly_crystallised": true, "strongest_bragg_peak_of_the_cations": 0.523, "barriers_ev": {"electrons": 0.081, "holes": 2.168}, "r2scan_gap_at_one_k_point_ev": 0.437, "largest_force_left_ev_angstrom": 0.098, "structure_from_learned_potential": {"lattice_angstrom": [[9.228, 5.328, 0.0], [-9.228, 5.328, 0.0], [0.0, 0.0, 47.211]], "sites_fractional": [["Si", 0.0026, 0.5131, 0.581], ["Si", 0.1738, 0.8402, 0.5791], ["Si", 0.9969, 0.9965, 0.5813], ["Si", 0.1683, 0.342, 0.581], ["Si", 0.3353, 0.673, 0.5816], ["Si", 0.3381, 0.1688, 0.5807], ["Si", 0.5013, 0.4988, 0.5822], ["Si", 0.6626, 0.8311, 0.5808], ["Si", 0.5053, 0.0059, 0.5808], ["Si", 0.6773, 0.336, 0.5792], ["Si", 0.8316, 0.6665, 0.5774], ["Si", 0.8352, 0.1636, 0.5811], ["C", 0.1702, 0.6716, 0.5666], ["C", 0.3381, 0.0049, 0.5663], ["C", 0.1663, 0.1686, 0.5688], ["C", 0.3368, 0.5046, 0.5678], ["C", 0.5006, 0.8365, 0.567], ["C", 0.5051, 0.335, 0.5675], ["C", 0.6643, 0.6661, 0.567], ["C", 0.8332, 0.9974, 0.5672], ["C", 0.672, 0.1673, 0.5665], ["C", 0.8366, 0.5042, 0.5653], ["C", 0.0025, 0.8353, 0.5668], ["C", 0.9993, 0.3387, 0.5684], ["Si", 0.1675, 0.6672, 0.5271], ["Si", 0.3345, 0.001, 0.5269], ["Si", 0.1663, 0.1669, 0.528], ["Si", 0.3342, 0.501, 0.5278], ["Si", 0.4999, 0.8338, 0.5274], ["Si", 0.5006, 0.3336, 0.5275], ["Si", 0.6657, 0.6661, 0.5271], ["Si", 0.8331, 0.9996, 0.5274], ["Si", 0.6675, 0.1663, 0.5271], ["Si", 0.8339, 0.5006, 0.5263], ["Si", 0.0, 0.8335, 0.5268], ["Si", 0.9995, 0.3344, 0.5279], ["C", 0.1667, 0.5, 0.5139], ["C", 0.3333, 0.8333, 0.5139], ["C", 0.1667, 1.0, 0.5139], ["C", 0.3333, 0.3333, 0.5139], ["C", 0.5, 0.6667, 0.5139], ["C", 0.5, 0.1667, 0.5139], ["C", 0.6667, 0.5, 0.5139], ["C", 0.8333, 0.8333, 0.5139], ["C", 0.6667, 1.0, 0.5139], ["C", 0.8333, 0.3333, 0.5139], ["C", 0.0, 0.6667, 0.5139], ["C", 0.0, 0.1667, 0.5139], ["Si", 0.1667, 0.5, 0.4738], ["Si", 0.3333, 0.8333, 0.4738], ["Si", 0.1667, 1.0, 0.4738], ["Si", 0.3333, 0.3333, 0.4738], ["Si", 0.5, 0.6667, 0.4738], ["Si", 0.5, 0.1667, 0.4738], ["Si", 0.6667, 0.5, 0.4738], ["Si", 0.8333, 0.8333, 0.4738], ["Si", 0.6667, 1.0, 0.4738], ["Si", 0.8333, 0.3333, 0.4738], ["Si", 0.0, 0.6667, 0.4738], ["Si", 0.0, 0.1667, 0.4738], ["C", 0.1667, 0.6667, 0.4604], ["C", 0.3333, 0.0, 0.4604], ["C", 0.1667, 0.1667, 0.4604], ["C", 0.3333, 0.5, 0.4604], ["C", 0.5, 0.8333, 0.4604], ["C", 0.5, 0.3333, 0.4604], ["C", 0.6667, 0.6667, 0.4604], ["C", 0.8333, 0.0, 0.4604], ["C", 0.6667, 0.1667, 0.4604], ["C", 0.8333, 0.5, 0.4604], ["C", 0.0, 0.8333, 0.4604], ["C", 0.0, 0.3333, 0.4604], ["Si", 0.1667, 0.6667, 0.4205], ["Si", 0.3333, 0.0, 0.4205], ["Si", 0.1667, 0.1667, 0.4205], ["Si", 0.3333, 0.5, 0.4205], ["Si", 0.5, 0.8333, 0.4205], ["Si", 0.5, 0.3333, 0.4205], ["Si", 0.6667, 0.6667, 0.4205], ["Si", 0.8333, 0.0, 0.4205], ["Si", 0.6667, 0.1667, 0.4205], ["Si", 0.8333, 0.5, 0.4205], ["Si", 0.0, 0.8333, 0.4205], ["Si", 0.0, 0.3333, 0.4205], ["C", 1.0, 0.5, 0.4073], ["C", 0.1667, 0.8333, 0.4073], ["C", 0.0, 0.0, 0.4073], ["C", 0.1667, 0.3333, 0.4073], ["C", 0.3333, 0.6667, 0.4073], ["C", 0.3333, 0.1667, 0.4073], ["C", 0.5, 0.5, 0.4073], ["C", 0.6667, 0.8333, 0.4073], ["C", 0.5, 1.0, 0.4073], ["C", 0.6667, 0.3333, 0.4073], ["C", 0.8333, 0.6667, 0.4073], ["C", 0.8333, 0.1667, 0.4073], ["Si", 1.0, 0.5, 0.3671], ["Si", 0.1667, 0.8333, 0.3671], ["Si", 0.0, 0.0, 0.3671], ["Si", 0.1667, 0.3333, 0.3671], ["Si", 0.3333, 0.6667, 0.3671], ["Si", 0.3333, 0.1667, 0.3671], ["Si", 0.5, 0.5, 0.3671], ["Si", 0.6667, 0.8333, 0.3671], ["Si", 0.5, 1.0, 0.3671], ["Si", 0.6667, 0.3333, 0.3671], ["Si", 0.8333, 0.6667, 0.3671], ["Si", 0.8333, 0.1667, 0.3671], ["C", 0.1667, 0.6667, 0.3538], ["C", 0.3333, 0.0, 0.3538], ["C", 0.1667, 0.1667, 0.3538], ["C", 0.3333, 0.5, 0.3538], ["C", 0.5, 0.8333, 0.3538], ["C", 0.5, 0.3333, 0.3538], ["C", 0.6667, 0.6667, 0.3538], ["C", 0.8333, 0.0, 0.3538], ["C", 0.6667, 0.1667, 0.3538], ["C", 0.8333, 0.5, 0.3538], ["C", 0.0, 0.8333, 0.3538], ["C", 0.0, 0.3333, 0.3538], ["H", 0.1667, 0.6667, 0.3311], ["H", 0.3333, 0.0, 0.3311], ["H", 0.1667, 0.1667, 0.3311], ["H", 0.3333, 0.5, 0.3311], ["H", 0.5, 0.8333, 0.3311], ["H", 0.5, 0.3333, 0.3311], ["H", 0.6667, 0.6667, 0.3311], ["H", 0.8333, 0.0, 0.3311], ["H", 0.6667, 0.1667, 0.3311], ["H", 0.8333, 0.5, 0.3311], ["H", 0.0, 0.8333, 0.3311], ["H", 0.0, 0.3333, 0.3311], ["Si", 0.9937, 0.5038, 0.9991], ["Si", 0.1615, 0.828, 0.9994], ["Si", 0.0043, 0.0014, 0.9987], ["Si", 0.1719, 0.3329, 0.0005], ["Si", 0.3268, 0.6603, 0.9981], ["Si", 0.3354, 0.1685, 0.0015], ["Si", 0.5031, 0.5026, 0.9992], ["Si", 0.6636, 0.8311, 0.0001], ["Si", 0.4993, 0.9961, 0.0002], ["Si", 0.6646, 0.3284, 0.999], ["Si", 0.8311, 0.6699, 0.9999], ["Si", 0.8388, 0.1688, 0.9988], ["C", 0.1639, 0.664, 0.0128], ["C", 0.3323, 0.9977, 0.0127], ["C", 0.1673, 0.1657, 0.0138], ["C", 0.3353, 0.5006, 0.013], ["C", 0.4954, 0.8286, 0.0126], ["C", 0.5023, 0.3345, 0.0132], ["C", 0.6661, 0.668, 0.0137], ["C", 0.8345, 0.9999, 0.012], ["C", 0.668, 0.164, 0.0125], ["C", 0.8278, 0.4993, 0.0128], ["C", 0.9993, 0.8335, 0.0132], ["C", 0.0025, 0.3371, 0.012], ["Si", 0.1662, 0.6659, 0.053], ["Si", 0.333, 0.9993, 0.0531], ["Si", 0.1665, 0.1663, 0.0535], ["Si", 0.3339, 0.5005, 0.0531], ["Si", 0.4988, 0.832, 0.053], ["Si", 0.5009, 0.334, 0.0532], ["Si", 0.6665, 0.6668, 0.0534], ["Si", 0.8336, 0.0001, 0.0528], ["Si", 0.6671, 0.1663, 0.053], ["Si", 0.8322, 0.4999, 0.053], ["Si", 0.9998, 0.8334, 0.0531], ["Si", 0.0005, 0.3343, 0.0528], ["C", 0.1667, 0.5, 0.0666], ["C", 0.3333, 0.8333, 0.0666], ["C", 0.1667, 1.0, 0.0666], ["C", 0.3333, 0.3333, 0.0666], ["C", 0.5, 0.6667, 0.0666], ["C", 0.5, 0.1667, 0.0666], ["C", 0.6667, 0.5, 0.0666], ["C", 0.8333, 0.8333, 0.0666], ["C", 0.6667, 1.0, 0.0666], ["C", 0.8333, 0.3333, 0.0666], ["C", 0.0, 0.6667, 0.0666], ["C", 0.0, 0.1667, 0.0666], ["Si", 0.1667, 0.5, 0.1067], ["Si", 0.3333, 0.8333, 0.1067], ["Si", 0.1667, 1.0, 0.1067], ["Si", 0.3333, 0.3333, 0.1067], ["Si", 0.5, 0.6667, 0.1067], ["Si", 0.5, 0.1667, 0.1067], ["Si", 0.6667, 0.5, 0.1067], ["Si", 0.8333, 0.8333, 0.1067], ["Si", 0.6667, 1.0, 0.1067], ["Si", 0.8333, 0.3333, 0.1067], ["Si", 0.0, 0.6667, 0.1067], ["Si", 0.0, 0.1667, 0.1067], ["C", 0.1667, 0.6667, 0.12], ["C", 0.3333, 0.0, 0.12], ["C", 0.1667, 0.1667, 0.12], ["C", 0.3333, 0.5, 0.12], ["C", 0.5, 0.8333, 0.12], ["C", 0.5, 0.3333, 0.12], ["C", 0.6667, 0.6667, 0.12], ["C", 0.8333, 0.0, 0.12], ["C", 0.6667, 0.1667, 0.12], ["C", 0.8333, 0.5, 0.12], ["C", 0.0, 0.8333, 0.12], ["C", 0.0, 0.3333, 0.12], ["Si", 0.1667, 0.6667, 0.16], ["Si", 0.3333, 0.0, 0.16], ["Si", 0.1667, 0.1667, 0.16], ["Si", 0.3333, 0.5, 0.16], ["Si", 0.5, 0.8333, 0.16], ["Si", 0.5, 0.3333, 0.16], ["Si", 0.6667, 0.6667, 0.16], ["Si", 0.8333, 0.0, 0.16], ["Si", 0.6667, 0.1667, 0.16], ["Si", 0.8333, 0.5, 0.16], ["Si", 0.0, 0.8333, 0.16], ["Si", 0.0, 0.3333, 0.16], ["C", 1.0, 0.5, 0.1732], ["C", 0.1667, 0.8333, 0.1732], ["C", 0.0, 0.0, 0.1732], ["C", 0.1667, 0.3333, 0.1732], ["C", 0.3333, 0.6667, 0.1732], ["C", 0.3333, 0.1667, 0.1732], ["C", 0.5, 0.5, 0.1732], ["C", 0.6667, 0.8333, 0.1732], ["C", 0.5, 1.0, 0.1732], ["C", 0.6667, 0.3333, 0.1732], ["C", 0.8333, 0.6667, 0.1732], ["C", 0.8333, 0.1667, 0.1732], ["Si", 1.0, 0.5, 0.2133], ["Si", 0.1667, 0.8333, 0.2133], ["Si", 0.0, 0.0, 0.2133], ["Si", 0.1667, 0.3333, 0.2133], ["Si", 0.3333, 0.6667, 0.2133], ["Si", 0.3333, 0.1667, 0.2133], ["Si", 0.5, 0.5, 0.2133], ["Si", 0.6667, 0.8333, 0.2133], ["Si", 0.5, 1.0, 0.2133], ["Si", 0.6667, 0.3333, 0.2133], ["Si", 0.8333, 0.6667, 0.2133], ["Si", 0.8333, 0.1667, 0.2133], ["C", 0.1667, 0.6667, 0.2267], ["C", 0.3333, 0.0, 0.2267], ["C", 0.1667, 0.1667, 0.2267], ["C", 0.3333, 0.5, 0.2267], ["C", 0.5, 0.8333, 0.2267], ["C", 0.5, 0.3333, 0.2267], ["C", 0.6667, 0.6667, 0.2267], ["C", 0.8333, 0.0, 0.2267], ["C", 0.6667, 0.1667, 0.2267], ["C", 0.8333, 0.5, 0.2267], ["C", 0.0, 0.8333, 0.2267], ["C", 0.0, 0.3333, 0.2267], ["H", 0.1667, 0.6667, 0.2494], ["H", 0.3333, 0.0, 0.2494], ["H", 0.1667, 0.1667, 0.2494], ["H", 0.3333, 0.5, 0.2494], ["H", 0.5, 0.8333, 0.2494], ["H", 0.5, 0.3333, 0.2494], ["H", 0.6667, 0.6667, 0.2494], ["H", 0.8333, 0.0, 0.2494], ["H", 0.6667, 0.1667, 0.2494], ["H", 0.8333, 0.5, 0.2494], ["H", 0.0, 0.8333, 0.2494], ["H", 0.0, 0.3333, 0.2494], ["O", 0.272, 0.1166, 0.9063], ["Y", 0.35, 0.8845, 0.646], ["O", 0.2061, 0.5777, 0.7425], ["O", 0.3366, 0.3597, 0.8545], ["O", 0.168, 0.3572, 0.6153], ["O", 0.573, 0.2788, 0.7299], ["La", 0.114, 0.0082, 0.7708], ["La", 0.5554, 0.3029, 0.6474], ["O", 0.7667, 0.4692, 0.7742], ["O", 0.8517, 0.7162, 0.903], ["O", 0.7136, 0.3446, 0.6124], ["O", 0.8287, 0.3448, 0.9082], ["O", 0.001, 0.5443, 0.6149], ["O", 0.467, 0.9872, 0.9115], ["O", 0.9305, 0.6525, 0.7292], ["Y", 0.1513, 0.1855, 0.8772], ["O", 0.2495, 0.6002, 0.8071], ["Y", 0.3052, 0.9947, 0.9421], ["O", 0.0386, 0.3162, 0.8551], ["La", 0.9253, 0.3441, 0.6468], ["O", 0.1855, 0.3294, 0.9659], ["La", 0.7199, 0.6582, 0.8028], ["O", 0.4063, 0.7577, 0.675], ["O", 0.9858, 0.9753, 0.6164], ["O", 0.9453, 0.9946, 0.8573], ["O", 0.9423, 0.9781, 0.7333], ["O", 0.8547, 0.1817, 0.9637], ["La", 0.6455, 0.2152, 0.7766], ["O", 0.2183, 0.9588, 0.7293], ["O", 0.5101, 0.5056, 0.9648], ["O", 0.4995, 0.4907, 0.6165], ["Y", 0.9876, 0.7895, 0.865], ["La", 0.035, 0.2298, 0.714], ["O", 0.5747, 0.2931, 0.8501], ["O", 0.2124, 0.3668, 0.9064], ["Y", 0.9547, 0.1445, 0.8202], ["O", 0.5375, 0.9541, 0.7327], ["La", 0.3662, 0.5504, 0.6519], ["O", 0.8426, 0.1459, 0.6155], ["O", 0.8169, 0.1963, 0.7414], ["O", 0.4701, 0.6877, 0.8923], ["La", 0.585, 0.5167, 0.8714], ["Y", 0.8393, 0.8613, 0.9382], ["O", 0.3945, 0.3435, 0.6733], ["Y", 0.7017, 0.5186, 0.7345], ["La", 0.0598, 0.3945, 0.9373], ["O", 0.3908, 0.0805, 0.7914], ["La", 0.7245, 0.9195, 0.7515], ["O", 0.8255, 0.68, 0.9651], ["O", 0.1291, 0.3691, 0.6716], ["O", 0.9748, 0.511, 0.9644], ["O", 0.4496, 0.0799, 0.6778], ["Y", 0.6847, 0.1449, 0.9348], ["O", 0.3425, 0.1751, 0.9666], ["La", 0.2907, 0.8526, 0.8186], ["O", 0.1331, 0.7904, 0.6712], ["Y", 0.4337, 0.0977, 0.8754], ["O", 0.8134, 0.6022, 0.8439], ["Y", 0.9788, 0.7345, 0.637], ["Y", 0.0107, 0.8574, 0.703], ["O", 0.1669, 0.2196, 0.7997], ["O", 0.5972, 0.6986, 0.8377], ["O", 0.0119, 0.0038, 0.9641], ["O", 0.6512, 0.8175, 0.6148], ["O", 0.0932, 0.6472, 0.8586], ["O", 0.4939, 0.441, 0.7958], ["O", 0.2452, 0.2727, 0.7395], ["La", 0.0216, 0.5762, 0.7693], ["O", 0.6257, 0.6614, 0.7519], ["O", 0.3439, 0.1699, 0.6151], ["O", 0.569, 0.4014, 0.9119], ["O", 0.3161, 0.65, 0.963], ["O", 0.8207, 0.2487, 0.812], ["Y", 0.3646, 0.3408, 0.9364], ["O", 0.8572, 0.7967, 0.6657], ["La", 0.3117, 0.7981, 0.7164], ["Y", 0.662, 0.1537, 0.7037], ["O", 0.756, 0.3523, 0.6755], ["O", 0.0776, 0.7884, 0.7905], ["O", 0.656, 0.8247, 0.9651], ["O", 0.1784, 0.8529, 0.6134], ["O", 0.3318, 0.6853, 0.6158], ["Y", 0.346, 0.1816, 0.7106], ["O", 0.7204, 0.9625, 0.9147], ["O", 0.5087, 0.0183, 0.6147], ["O", 0.1546, 0.8203, 0.965], ["O", 0.2365, 0.0137, 0.8482], ["Y", 0.3773, 0.2435, 0.8198], ["O", 0.6652, 0.3146, 0.9639], ["O", 0.123, 0.0905, 0.6878], ["O", 0.4881, 0.9553, 0.8486], ["La", 0.8568, 0.3962, 0.8547], ["Y", 0.486, 0.7936, 0.9341], ["La", 0.177, 0.1845, 0.6448], ["O", 0.8205, 0.1111, 0.6782], ["La", 0.2582, 0.5414, 0.8571], ["O", 0.8581, 0.9427, 0.7924], ["Y", 0.7779, 0.5038, 0.9357], ["La", 0.3218, 0.4719, 0.7732], ["O", 0.4977, 0.9902, 0.9648], ["Y", 0.7968, 0.9474, 0.6462], ["La", 0.6487, 0.8908, 0.8671]]}, "structure_after_r2scan": {"lattice_angstrom": [[9.228, 5.328, 0.0], [-9.228, 5.328, 0.0], [0.0, 0.0, 47.211]], "sites_fractional": [["Si", 0.0031, 0.511, 0.5813], ["Si", 0.175, 0.8381, 0.5794], ["Si", 0.9953, 0.9956, 0.5814], ["Si", 0.1676, 0.3404, 0.5815], ["Si", 0.3349, 0.6706, 0.5818], ["Si", 0.3352, 0.1665, 0.5807], ["Si", 0.4996, 0.4952, 0.5826], ["Si", 0.6616, 0.8314, 0.581], ["Si", 0.504, 0.0057, 0.5814], ["Si", 0.6745, 0.335, 0.5797], ["Si", 0.8311, 0.6661, 0.5713], ["Si", 0.8346, 0.1627, 0.5817], ["C", 0.1697, 0.6697, 0.5669], ["C", 0.3369, 0.0034, 0.5665], ["C", 0.1646, 0.167, 0.569], ["C", 0.3366, 0.503, 0.5682], ["C", 0.4998, 0.8361, 0.5675], ["C", 0.5033, 0.333, 0.5677], ["C", 0.6634, 0.6651, 0.5673], ["C", 0.832, 0.9965, 0.5674], ["C", 0.6712, 0.1672, 0.5672], ["C", 0.836, 0.5026, 0.5655], ["C", 0.002, 0.8335, 0.5672], ["C", 0.9987, 0.3374, 0.5688], ["Si", 0.168, 0.6668, 0.5272], ["Si", 0.3348, 0.0006, 0.5271], ["Si", 0.1658, 0.167, 0.5281], ["Si", 0.3338, 0.5004, 0.528], ["Si", 0.4998, 0.8343, 0.5277], ["Si", 0.4999, 0.3326, 0.5276], ["Si", 0.6646, 0.6659, 0.5265], ["Si", 0.8329, 0.9999, 0.5275], ["Si", 0.667, 0.1659, 0.5275], ["Si", 0.8338, 0.4994, 0.5257], ["Si", 0.001, 0.834, 0.5261], ["Si", 0.9998, 0.3343, 0.528], ["C", 0.1667, 0.5, 0.5139], ["C", 0.3333, 0.8333, 0.5139], ["C", 0.1667, 1.0, 0.5139], ["C", 0.3333, 0.3333, 0.5139], ["C", 0.5, 0.6667, 0.5139], ["C", 0.5, 0.1667, 0.5139], ["C", 0.6667, 0.5, 0.5139], ["C", 0.8333, 0.8333, 0.5139], ["C", 0.6667, 1.0, 0.5139], ["C", 0.8333, 0.3333, 0.5139], ["C", 0.0, 0.6667, 0.5139], ["C", 0.0, 0.1667, 0.5139], ["Si", 0.1667, 0.5, 0.4738], ["Si", 0.3333, 0.8333, 0.4738], ["Si", 0.1667, 1.0, 0.4738], ["Si", 0.3333, 0.3333, 0.4738], ["Si", 0.5, 0.6667, 0.4738], ["Si", 0.5, 0.1667, 0.4738], ["Si", 0.6667, 0.5, 0.4738], ["Si", 0.8333, 0.8333, 0.4738], ["Si", 0.6667, 1.0, 0.4738], ["Si", 0.8333, 0.3333, 0.4738], ["Si", 0.0, 0.6667, 0.4738], ["Si", 0.0, 0.1667, 0.4738], ["C", 0.1667, 0.6667, 0.4604], ["C", 0.3333, 0.0, 0.4604], ["C", 0.1667, 0.1667, 0.4604], ["C", 0.3333, 0.5, 0.4604], ["C", 0.5, 0.8333, 0.4604], ["C", 0.5, 0.3333, 0.4604], ["C", 0.6667, 0.6667, 0.4604], ["C", 0.8333, 0.0, 0.4604], ["C", 0.6667, 0.1667, 0.4604], ["C", 0.8333, 0.5, 0.4604], ["C", 0.0, 0.8333, 0.4604], ["C", 0.0, 0.3333, 0.4604], ["Si", 0.1667, 0.6667, 0.4205], ["Si", 0.3333, 0.0, 0.4205], ["Si", 0.1667, 0.1667, 0.4205], ["Si", 0.3333, 0.5, 0.4205], ["Si", 0.5, 0.8333, 0.4205], ["Si", 0.5, 0.3333, 0.4205], ["Si", 0.6667, 0.6667, 0.4205], ["Si", 0.8333, 0.0, 0.4205], ["Si", 0.6667, 0.1667, 0.4205], ["Si", 0.8333, 0.5, 0.4205], ["Si", 0.0, 0.8333, 0.4205], ["Si", 0.0, 0.3333, 0.4205], ["C", 1.0, 0.5, 0.4073], ["C", 0.1667, 0.8333, 0.4073], ["C", 0.0, 0.0, 0.4073], ["C", 0.1667, 0.3333, 0.4073], ["C", 0.3333, 0.6667, 0.4073], ["C", 0.3333, 0.1667, 0.4073], ["C", 0.5, 0.5, 0.4073], ["C", 0.6667, 0.8333, 0.4073], ["C", 0.5, 1.0, 0.4073], ["C", 0.6667, 0.3333, 0.4073], ["C", 0.8333, 0.6667, 0.4073], ["C", 0.8333, 0.1667, 0.4073], ["Si", 1.0, 0.5, 0.3671], ["Si", 0.1667, 0.8333, 0.3671], ["Si", 0.0, 0.0, 0.3671], ["Si", 0.1667, 0.3333, 0.3671], ["Si", 0.3333, 0.6667, 0.3671], ["Si", 0.3333, 0.1667, 0.3671], ["Si", 0.5, 0.5, 0.3671], ["Si", 0.6667, 0.8333, 0.3671], ["Si", 0.5, 1.0, 0.3671], ["Si", 0.6667, 0.3333, 0.3671], ["Si", 0.8333, 0.6667, 0.3671], ["Si", 0.8333, 0.1667, 0.3671], ["C", 0.1667, 0.6667, 0.3538], ["C", 0.3333, 0.0, 0.3538], ["C", 0.1667, 0.1667, 0.3538], ["C", 0.3333, 0.5, 0.3538], ["C", 0.5, 0.8333, 0.3538], ["C", 0.5, 0.3333, 0.3538], ["C", 0.6667, 0.6667, 0.3538], ["C", 0.8333, 0.0, 0.3538], ["C", 0.6667, 0.1667, 0.3538], ["C", 0.8333, 0.5, 0.3538], ["C", 0.0, 0.8333, 0.3538], ["C", 0.0, 0.3333, 0.3538], ["H", 0.1667, 0.6667, 0.3311], ["H", 0.3333, 0.0, 0.3311], ["H", 0.1667, 0.1667, 0.3311], ["H", 0.3333, 0.5, 0.3311], ["H", 0.5, 0.8333, 0.3311], ["H", 0.5, 0.3333, 0.3311], ["H", 0.6667, 0.6667, 0.3311], ["H", 0.8333, 0.0, 0.3311], ["H", 0.6667, 0.1667, 0.3311], ["H", 0.8333, 0.5, 0.3311], ["H", 0.0, 0.8333, 0.3311], ["H", 0.0, 0.3333, 0.3311], ["Si", 0.9937, 0.5025, 0.9993], ["Si", 0.1597, 0.8267, 1.0], ["Si", 0.0021, 0.9999, 0.9994], ["Si", 0.1703, 0.3323, 0.0008], ["Si", 0.3267, 0.6605, 0.9989], ["Si", 0.3341, 0.1677, 0.0015], ["Si", 0.5008, 0.5012, 0.9995], ["Si", 0.6628, 0.83, 0.0005], ["Si", 0.4982, 0.9955, 0.0006], ["Si", 0.6637, 0.3279, 0.9993], ["Si", 0.8299, 0.6682, 0.0002], ["Si", 0.8363, 0.1665, 0.9993], ["C", 0.1631, 0.6634, 0.0131], ["C", 0.3311, 0.9972, 0.0129], ["C", 0.1662, 0.165, 0.0139], ["C", 0.3337, 0.4997, 0.0134], ["C", 0.4954, 0.8286, 0.013], ["C", 0.501, 0.3335, 0.0133], ["C", 0.6648, 0.6664, 0.0139], ["C", 0.833, 0.9988, 0.0125], ["C", 0.6668, 0.1635, 0.0128], ["C", 0.8277, 0.4985, 0.0129], ["C", 0.9978, 0.8322, 0.0135], ["C", 0.001, 0.3354, 0.0121], ["Si", 0.1659, 0.6657, 0.0531], ["Si", 0.3327, 0.9992, 0.0532], ["Si", 0.1663, 0.1661, 0.0535], ["Si", 0.3336, 0.5003, 0.0532], ["Si", 0.4989, 0.832, 0.0531], ["Si", 0.5006, 0.3338, 0.0532], ["Si", 0.6662, 0.6664, 0.0534], ["Si", 0.8333, 0.9997, 0.0529], ["Si", 0.6668, 0.1661, 0.053], ["Si", 0.8321, 0.4997, 0.053], ["Si", 0.9994, 0.8331, 0.0532], ["Si", 0.0003, 0.3341, 0.0528], ["C", 0.1667, 0.5, 0.0666], ["C", 0.3333, 0.8333, 0.0666], ["C", 0.1667, 1.0, 0.0666], ["C", 0.3333, 0.3333, 0.0666], ["C", 0.5, 0.6667, 0.0666], ["C", 0.5, 0.1667, 0.0666], ["C", 0.6667, 0.5, 0.0666], ["C", 0.8333, 0.8333, 0.0666], ["C", 0.6667, 1.0, 0.0666], ["C", 0.8333, 0.3333, 0.0666], ["C", 0.0, 0.6667, 0.0666], ["C", 0.0, 0.1667, 0.0666], ["Si", 0.1667, 0.5, 0.1067], ["Si", 0.3333, 0.8333, 0.1067], ["Si", 0.1667, 1.0, 0.1067], ["Si", 0.3333, 0.3333, 0.1067], ["Si", 0.5, 0.6667, 0.1067], ["Si", 0.5, 0.1667, 0.1067], ["Si", 0.6667, 0.5, 0.1067], ["Si", 0.8333, 0.8333, 0.1067], ["Si", 0.6667, 1.0, 0.1067], ["Si", 0.8333, 0.3333, 0.1067], ["Si", 0.0, 0.6667, 0.1067], ["Si", 0.0, 0.1667, 0.1067], ["C", 0.1667, 0.6667, 0.12], ["C", 0.3333, 0.0, 0.12], ["C", 0.1667, 0.1667, 0.12], ["C", 0.3333, 0.5, 0.12], ["C", 0.5, 0.8333, 0.12], ["C", 0.5, 0.3333, 0.12], ["C", 0.6667, 0.6667, 0.12], ["C", 0.8333, 0.0, 0.12], ["C", 0.6667, 0.1667, 0.12], ["C", 0.8333, 0.5, 0.12], ["C", 0.0, 0.8333, 0.12], ["C", 0.0, 0.3333, 0.12], ["Si", 0.1667, 0.6667, 0.16], ["Si", 0.3333, 0.0, 0.16], ["Si", 0.1667, 0.1667, 0.16], ["Si", 0.3333, 0.5, 0.16], ["Si", 0.5, 0.8333, 0.16], ["Si", 0.5, 0.3333, 0.16], ["Si", 0.6667, 0.6667, 0.16], ["Si", 0.8333, 0.0, 0.16], ["Si", 0.6667, 0.1667, 0.16], ["Si", 0.8333, 0.5, 0.16], ["Si", 0.0, 0.8333, 0.16], ["Si", 0.0, 0.3333, 0.16], ["C", 1.0, 0.5, 0.1732], ["C", 0.1667, 0.8333, 0.1732], ["C", 0.0, 0.0, 0.1732], ["C", 0.1667, 0.3333, 0.1732], ["C", 0.3333, 0.6667, 0.1732], ["C", 0.3333, 0.1667, 0.1732], ["C", 0.5, 0.5, 0.1732], ["C", 0.6667, 0.8333, 0.1732], ["C", 0.5, 1.0, 0.1732], ["C", 0.6667, 0.3333, 0.1732], ["C", 0.8333, 0.6667, 0.1732], ["C", 0.8333, 0.1667, 0.1732], ["Si", 1.0, 0.5, 0.2133], ["Si", 0.1667, 0.8333, 0.2133], ["Si", 0.0, 0.0, 0.2133], ["Si", 0.1667, 0.3333, 0.2133], ["Si", 0.3333, 0.6667, 0.2133], ["Si", 0.3333, 0.1667, 0.2133], ["Si", 0.5, 0.5, 0.2133], ["Si", 0.6667, 0.8333, 0.2133], ["Si", 0.5, 1.0, 0.2133], ["Si", 0.6667, 0.3333, 0.2133], ["Si", 0.8333, 0.6667, 0.2133], ["Si", 0.8333, 0.1667, 0.2133], ["C", 0.1667, 0.6667, 0.2267], ["C", 0.3333, 0.0, 0.2267], ["C", 0.1667, 0.1667, 0.2267], ["C", 0.3333, 0.5, 0.2267], ["C", 0.5, 0.8333, 0.2267], ["C", 0.5, 0.3333, 0.2267], ["C", 0.6667, 0.6667, 0.2267], ["C", 0.8333, 0.0, 0.2267], ["C", 0.6667, 0.1667, 0.2267], ["C", 0.8333, 0.5, 0.2267], ["C", 0.0, 0.8333, 0.2267], ["C", 0.0, 0.3333, 0.2267], ["H", 0.1667, 0.6667, 0.2494], ["H", 0.3333, 0.0, 0.2494], ["H", 0.1667, 0.1667, 0.2494], ["H", 0.3333, 0.5, 0.2494], ["H", 0.5, 0.8333, 0.2494], ["H", 0.5, 0.3333, 0.2494], ["H", 0.6667, 0.6667, 0.2494], ["H", 0.8333, 0.0, 0.2494], ["H", 0.6667, 0.1667, 0.2494], ["H", 0.8333, 0.5, 0.2494], ["H", 0.0, 0.8333, 0.2494], ["H", 0.0, 0.3333, 0.2494], ["O", 0.2654, 0.1088, 0.907], ["Y", 0.3479, 0.8666, 0.6456], ["O", 0.2062, 0.567, 0.7434], ["O", 0.3287, 0.3481, 0.8554], ["O", 0.1674, 0.3545, 0.616], ["O", 0.5661, 0.2586, 0.7304], ["La", 0.1108, 0.9964, 0.7711], ["La", 0.5437, 0.2721, 0.647], ["O", 0.7607, 0.4468, 0.7742], ["O", 0.8549, 0.7121, 0.9038], ["O", 0.7133, 0.3528, 0.6129], ["O", 0.8198, 0.3361, 0.9079], ["O", 0.9973, 0.5414, 0.6153], ["O", 0.4613, 0.9782, 0.9121], ["O", 0.9271, 0.6384, 0.7295], ["Y", 0.1432, 0.1725, 0.8774], ["O", 0.2361, 0.5835, 0.8075], ["Y", 0.3002, 0.9893, 0.9426], ["O", 0.0259, 0.3041, 0.8547], ["La", 0.9244, 0.3398, 0.6477], ["O", 0.1831, 0.3297, 0.9662], ["La", 0.7271, 0.6478, 0.8026], ["O", 0.4101, 0.7454, 0.6752], ["O", 0.9814, 0.9668, 0.6164], ["O", 0.9356, 0.9862, 0.8579], ["O", 0.9405, 0.9628, 0.7328], ["O", 0.8473, 0.1757, 0.9642], ["La", 0.6311, 0.1869, 0.7759], ["O", 0.2129, 0.9398, 0.7293], ["O", 0.5042, 0.503, 0.9652], ["O", 0.5024, 0.4882, 0.6168], ["Y", 0.9837, 0.7801, 0.865], ["La", 0.0325, 0.2157, 0.7143], ["O", 0.5643, 0.2745, 0.8513], ["O", 0.2003, 0.3549, 0.9063], ["Y", 0.9446, 0.1258, 0.8203], ["O", 0.5317, 0.9433, 0.736], ["La", 0.3667, 0.5375, 0.6515], ["O", 0.8421, 0.144, 0.6162], ["O", 0.8152, 0.179, 0.7412], ["O", 0.4696, 0.6731, 0.8929], ["La", 0.5774, 0.5081, 0.8711], ["Y", 0.8389, 0.8578, 0.9385], ["O", 0.3933, 0.327, 0.6735], ["Y", 0.6981, 0.4979, 0.7341], ["La", 0.0483, 0.3824, 0.9374], ["O", 0.3774, 0.0667, 0.7922], ["La", 0.7208, 0.8984, 0.7505], ["O", 0.823, 0.6759, 0.9654], ["O", 0.1264, 0.36, 0.6725], ["O", 0.9753, 0.507, 0.9646], ["O", 0.4437, 0.0564, 0.6791], ["Y", 0.6774, 0.1387, 0.9351], ["O", 0.3406, 0.1728, 0.9667], ["La", 0.2748, 0.8337, 0.8201], ["O", 0.1277, 0.7737, 0.6707], ["Y", 0.4196, 0.0788, 0.8758], ["O", 0.8122, 0.5826, 0.8448], ["Y", 0.9801, 0.7277, 0.6372], ["Y", 0.0069, 0.8422, 0.7031], ["O", 0.1604, 0.2062, 0.8008], ["O", 0.6155, 0.6983, 0.8386], ["O", 0.0072, 0.0008, 0.9647], ["O", 0.6486, 0.8131, 0.615], ["O", 0.1158, 0.6701, 0.8595], ["O", 0.4902, 0.4372, 0.7991], ["O", 0.2401, 0.2524, 0.7407], ["La", 0.0174, 0.5647, 0.7692], ["O", 0.6268, 0.6419, 0.7523], ["O", 0.3367, 0.1638, 0.6152], ["O", 0.5666, 0.4035, 0.9127], ["O", 0.3179, 0.6529, 0.964], ["O", 0.7923, 0.2095, 0.814], ["Y", 0.3603, 0.3385, 0.9367], ["O", 0.8555, 0.7877, 0.6655], ["La", 0.3102, 0.7854, 0.7163], ["Y", 0.6589, 0.1375, 0.7042], ["O", 0.7485, 0.3354, 0.6766], ["O", 0.0558, 0.7699, 0.7924], ["O", 0.6565, 0.8243, 0.9656], ["O", 0.1775, 0.8491, 0.6138], ["O", 0.3309, 0.6798, 0.6163], ["Y", 0.341, 0.1647, 0.7106], ["O", 0.7166, 0.9569, 0.9151], ["O", 0.5057, 0.0189, 0.6157], ["O", 0.1507, 0.8177, 0.9657], ["O", 0.2243, 0.0064, 0.8494], ["Y", 0.371, 0.2323, 0.8204], ["O", 0.6646, 0.3142, 0.9643], ["O", 0.1216, 0.0754, 0.6876], ["O", 0.4727, 0.9363, 0.8496], ["La", 0.8299, 0.3665, 0.8541], ["Y", 0.4843, 0.7857, 0.9346], ["La", 0.1693, 0.1749, 0.6449], ["O", 0.8196, 0.0998, 0.6786], ["La", 0.2428, 0.5256, 0.8579], ["O", 0.8529, 0.9269, 0.7917], ["Y", 0.7761, 0.5013, 0.9356], ["La", 0.3174, 0.4584, 0.7739], ["O", 0.4956, 0.9886, 0.9653], ["Y", 0.7949, 0.9395, 0.6462], ["La", 0.6436, 0.8817, 0.8676]]}, "definitions": "The barrier for holes is the channel's valence edge less the insulator's, and that for electrons is the insulator's conduction edge less the channel's. By our own rule, the glass's valence edge passes over one filled level for every 20 anions, which in oxides usually puts it 0.2 to 0.7 eV under the highest, and with nitrogen can put it further. Its conduction edge passes over up to as many empty levels that are spread over fewer than ten atoms.", "notes_on_the_results": {"caveats": ["Half or more of this design's stacks partly crystallised, so its mean barriers aren't those of a wholly amorphous insulator."]}, "run_times": ["r²SCAN and HSE06 on the channel's crystal (8 atoms): 8 s on 16 vCPUs (Intel Xeon).", "melt, quench and vibrations of the glass with PET-MAD, 6 runs (95 atoms): 1,310 to 1,797 s each on 4 vCPUs (AMD EPYC).", "r²SCAN relaxation of the glass in the DFT code, 6 runs (95 atoms): 314 to 618 s each on 16 vCPUs (AMD EPYC, Intel Xeon).", "levels of the glass in the DFT code, once with HSE06 and twice with dielectric-dependent PBE0, 6 runs (95 atoms): 247 to 301 s each on 16 vCPUs (AMD EPYC).", "melt and quench of the insulator on the channel with PET-MAD, 10 runs (270 atoms): 1,211 to 9,970 s each on 16 vCPUs (AMD EPYC).", "r²SCAN relaxation of the stack in the DFT code, 10 runs (366 atoms): 231 to 517 s each on 16 vCPUs (AMD EPYC, Intel Xeon)."]}